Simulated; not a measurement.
{"formula": "Hg2Sb2O7", "space_group": "Fd-3m", "property": "orbital make-up of the electronic states", "method": {"name": "r²SCAN, with Löwdin's projections of the states", "program": "our DFT code", "known_error": "In our tests on 61 crystals, our DFT code and VASP agreed within 0.05 eV on a centre and 1 point on a share nine times in ten, but another choice of orbitals often changes a share by 10 to 60% of itself, and typically moves a centre by 0.1 eV, or by 0.3 for an early metal's d and 0.7 for a metal's p."}, "notes": ["Our DFT code projects the states on free atoms' orbitals, made orthogonal by Löwdin's method, and our own script averages over energy, so counts and shares are approximate.", "A shell's centre is the mean energy of the middle 80% of its filled states, over all its element's atoms, and its marks are the means around their 10% and 90% points. Its count includes its share of the bonds, so a formally empty shell has one too.", "What a shell has below the lowest energy that is counted, as in the 2s bands of N, O and F, is left out, so its count can be short.", "Energies are from the valence-band top, and states are counted down to −12 eV, or −17 for Hg 5d and Sb 5s. A shell may have gaps between its marks, so its centre is a mean and needn't be a level. Weight in a distant band can pull a mark far out, and the centre too.", "The shares of the highest filled and the lowest empty state are means over any states that are degenerate with them. Those within 0.3 eV can differ, since a flatter band nearby can outweigh that state.", "These states are calculated without spin–orbit coupling, which would split Hg 5d and Sb 5p.", "The remaining notes are on the crystal's structure and ground state.", "With spin–orbit coupling a gap in r²SCAN is usually too narrow, so it needn't be nearer the real one than the gap without."], "caution": "Some of these results are doubtful; see the notes after them.", "structure": {"origin_choice": 2, "cell": {"a": 10.397}, "sites": [["Hg", "16c", 0, 0, 0], ["Sb", "16d", 0.5, 0.5, 0.5], ["O", "8a", 0.125, 0.125, 0.125], ["O", "48f", 0.4301, 0.125, 0.125]], "relaxed_in": "r²SCAN", "starting_structure": "a calculated one from the Materials Project"}, "values": {"filled_shells": {"Hg 5d": {"electrons_per_atom": 9.9, "centre_eV": -4.53, "lower_mark_eV": -5.7, "upper_mark_eV": -2.3}, "Sb 5s": {"electrons_per_atom": 0.6, "centre_eV": -8.85, "lower_mark_eV": -9.9, "upper_mark_eV": -5.8}, "Sb 5p": {"electrons_per_atom": 1.1, "centre_eV": -5.3, "lower_mark_eV": -7.7, "upper_mark_eV": -2.8}, "O 2p": {"electrons_per_atom": 5.1, "centre_eV": -2.86, "lower_mark_eV": -6.4, "upper_mark_eV": -0.7}}, "shares_within_0.3_eV_of_the_valence_band_top_percent": {"O 2p": 68, "Hg 5d": 23, "the rest": 9}, "shares_within_0.3_eV_of_the_conduction_band_bottom_percent": {"Sb 5s": 25, "O 2p": 9, "Hg 5d": 1, "the rest": 65}, "shares_of_the_highest_filled_state_percent": {"O 2p": 69, "Hg 5d": 22, "the rest": 8}, "shares_of_the_lowest_empty_state_percent": {"Sb 5s": 27, "O 2p": 2, "Hg 5d": 1, "the rest": 70}}, "ground_state": {"method": "r²SCAN", "program": "our DFT code", "energy_above_hull_meV_per_atom": 0, "magnetic_order": "none"}, "notes_on_the_results": {"notes": ["The rest of the states lies in shells that aren't named, such as most elements' outer s, or in no orbital, as between the atoms. At the conduction-band bottom it is so large that the named shells are a poor description. Most metals' empty p shells aren't projected on, so their neighbours' counts and shares take in part of that weight.", "The remaining notes are on the crystal's structure and ground state.", "At its size, the gap in r²SCAN is typically 20 to 40% too narrow, by our tests, and can be under half the real one."]}, "run_times": {"this_property": ["Our DFT code, r²SCAN single point with density of states (22 atoms, 5×5×5 k-mesh, 9×9×9 k-mesh for the density of states): 11 s on 16 vCPUs (AMD EPYC)."]}}